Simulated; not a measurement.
{"material": "amorphous As₁₂Te₈₈", "family": "selector and phase-change alloys", "design": {"base": "Te", "second": "As", "second_percent": 12, "third": null, "third_percent": 0, "fourth": null, "fourth_percent": 0}, "nominal_atomic_percent": {"As": 12.0, "Te": 88.0}, "method": "One cell of this glass. A learned potential (a NEP) made a melt of about 100 atoms at 1400 K. The DFT code then cooled it on r²SCAN+rVV10's own forces, from 1200 to 300 K at 14 K/ps under 0.3 GPa, at Γ, with large-core PAW datasets, a cutoff of 300 eV, a smearing of 0.15 eV, steps of 12 fs and a loose convergence of the electrons. It then relaxed the atoms and the volume at 0 K, with its usual datasets. One cell's values scatter about the glass's. The load was chosen to bring six trial glasses near their measured densities when a learned potential cooled them. So fast a quench leaves more disorder than a real glass has, and the composition may really crystallise or unmix. The DFT code calculated the cells in r²SCAN+rVV10 at Γ, without spin. A cell counts as relaxed if no force is over 0.15 eV/Å. A learned potential proposes how the ions follow a strain or a field, and directions in which it slides are pinned. That can leave one cell's modulus a fifth too high. The moduli are Voigt's averages, an upper bound. Neighbours are counted within 0.4 Å of the sum of their covalent radii but not across four-membered rings, and their means are over the atoms. The mean bond length averages each kind of bond's median. The formation energy is from the elements' crystals, in the same build and at the same cutoff but on their own k-meshes, with no correction. The electrons' responses are plain r²SCAN's. ε∞ and the Born charges are by perturbation theory, on a shifted 2×2×2 mesh. The spectrum is the DFT code's, of independent electrons on a 2×2×2 mesh, with the empty bands raised by HSE06's shift. Tauc's line is fitted where α is 100,000 to 400,000 per cm. The index is at 1550 nm, from that spectrum alone. The index leaves out the defects' absorption, below the Tauc gap or under 0.25 eV in r²SCAN. From that cut up to the foot of the range of Tauc's fit, or to 0.2 eV above the cut if that is higher, ε₂ is capped by a curve of Tauc's form, (1 − cut/E)², which is scaled to meet the spectrum there, so that ε₂ falls to zero with no step. That shape is a choice. The cut, and the share of ε₂ that the cap keeps, are the whole glass's. A nearly gapless cell's index can be a fifth from the others'. In plain r²SCAN this cell's gap is 0.69 eV at Γ, but 0.28 eV on the spectrum's mesh, so a gap at Γ overstates its band gap.", "check_against_measurements": "None of these values has been checked against measurements.", "atoms_in_the_cell": {"As": 12, "Te": 88}, "density_g_per_cm3": 5.626, "youngs_modulus_gpa": null, "mean_coordination": 2.28, "mean_bond_length_angstrom": 2.771, "formation_energy_ev_per_atom": 0.114, "static_dielectric_constant": 34.494, "refractive_index": 4.91, "tauc_gap_ev": 0.64, "bulk_modulus_gpa": null, "shear_modulus_gpa": null, "electronic_dielectric_constant": 20.548, "hse06_gap_between_levels_at_gamma_ev": 0.951, "failures": [], "structure_relaxed_by_dft": {"cubic_cell_side_angstrom": 15.297, "positions_angstrom": {"As": [[11.961, 11.444, 5.203], [14.148, 0.531, 14.337], [11.718, 13.349, 13.151], [4.556, 11.791, 7.919], [8.648, 1.35, 4.25], [11.956, 12.519, 1.783], [5.295, 10.181, 2.475], [8.391, 0.002, 13.763], [11.151, 0.654, 3.952], [6.175, 2.896, 0.884], [4.042, 1.398, 5.181], [5.912, 9.688, 8.207]], "Te": [[13.079, 3.027, 8.663], [0.686, 10.3, 4.76], [7.805, 7.505, 2.942], [10.351, 7.29, 12.004], [12.528, 0.329, 6.194], [1.922, 9.276, 8.365], [1.066, 9.028, 12.321], [13.75, 5.643, 12.175], [9.298, 4.086, 0.341], [10.412, 11.428, 10.003], [5.718, 14.594, 10.907], [6.462, 13.508, 4.363], [8.206, 0.362, 1.86], [13.182, 15.202, 1.894], [3.218, 14.205, 4.943], [12.337, 6.704, 3.331], [4.764, 13.192, 14.647], [2.445, 4.929, 1.223], [4.89, 8.04, 6.335], [4.971, 5.252, 9.197], [6.357, 11.195, 13.576], [10.214, 9.504, 13.811], [6.151, 3.192, 7.731], [5.539, 10.96, 5.048], [6.764, 12.215, 1.686], [13.938, 9.589, 6.633], [7.106, 7.316, 14.735], [5.251, 0.587, 1.777], [0.533, 3.572, 9.16], [14.798, 7.324, 0.809], [11.355, 2.425, 11.982], [14.076, 2.58, 2.511], [14.218, 13.209, 14.18], [1.128, 6.401, 8.373], [8.032, 7.679, 10.584], [3.524, 7.095, 2.632], [8.713, 4.451, 8.575], [7.22, 1.961, 12.438], [10.923, 0.804, 14.193], [3.495, 1.937, 7.683], [12.159, 5.522, 9.45], [10.552, 8.975, 8.458], [0.064, 12.505, 9.896], [2.949, 11.439, 2.546], [12.094, 13.126, 7.323], [1.989, 2.663, 4.132], [2.383, 13.258, 13.132], [8.909, 13.443, 7.667], [1.308, 4.412, 11.752], [6.167, 4.338, 3.075], [1.243, 1.635, 14.889], [10.15, 2.247, 7.577], [6.385, 6.149, 12.298], [12.159, 3.505, 4.293], [13.519, 6.91, 5.873], [1.554, 6.975, 14.168], [12.079, 10.703, 12.132], [1.914, 10.853, 0.024], [1.346, 6.718, 4.294], [0.513, 14.563, 5.679], [14.689, 7.685, 10.531], [1.773, 14.312, 8.789], [10.703, 5.932, 7.004], [9.778, 10.093, 6.038], [8.738, 13.42, 11.944], [4.288, 4.045, 14.699], [8.971, 3.891, 3.564], [9.48, 0.155, 9.491], [2.994, 0.011, 11.238], [13.68, 3.92, 15.294], [2.54, 4.913, 6.053], [14.572, 10.096, 0.705], [14.778, 1.032, 11.705], [3.956, 3.47, 11.077], [4.959, 9.047, 14.711], [10.341, 13.219, 3.727], [12.017, 9.571, 2.548], [9.148, 9.897, 2.477], [6.046, 13.889, 7.349], [7.381, 7.026, 5.655], [14.928, 12.699, 3.838], [5.084, 11.845, 10.63], [2.088, 0.447, 1.972], [9.121, 4.056, 12.612], [4.146, 8.89, 10.006], [13.331, 14.405, 10.381], [10.163, 12.512, 15.172], [11.545, 5.682, 0.294]]}}, "notes_on_the_results": {"why_null": "Values of youngs_modulus_gpa, bulk_modulus_gpa and shear_modulus_gpa that aren't known to be sound are left out."}, "run_times": ["melt and quench on a learned NEP in LAMMPS, and an anneal on PET-MAD-S 1.6, of which only 4 hot melts are used here, 6 runs (100 atoms): 1,246 to 1,513 s each on 4 vCPUs (AMD EPYC).", "r²SCAN+rVV10 dynamics in the DFT code, for one of a quench's four stages, 16 runs (100 atoms): 148 to 219 s each on one H100.", "r²SCAN+rVV10 relaxation, 4 runs (100 atoms): 381 to 609 s each on 8 vCPUs (Intel Xeon).", "r²SCAN optical spectrum and HSE06 levels in the DFT code, 4 runs (100 atoms): 209 to 412 s each on 16 vCPUs (AMD EPYC, Intel Xeon).", "r²SCAN+rVV10 elastic constants in the DFT code, with the ions' moves proposed by the learned potential PET-MAD-S 1.6, 4 runs (100 atoms): 229 to 454 s each on 16 vCPUs (AMD EPYC, Intel Xeon).", "r²SCAN response to a field in the DFT code, 4 runs (100 atoms): 38 to 50 s each on one H100.", "r²SCAN+rVV10 force constants in the DFT code, along moves proposed by the learned potential PET-MAD-S 1.6, 4 runs (100 atoms): 164 to 292 s each on 16 vCPUs (AMD EPYC, Intel Xeon)."]}